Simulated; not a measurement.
{"step": "Hf(NH)Cl4* → Hf(HCl)NCl3*", "face": "HfN(100)", "about": "Part of a network of reactions for the thermal atomic layer deposition of HfN on itself. The slab was cut from the crystal at rev-vdW-DF2's lattice (a = 4.529 Å), and is 6.9 Å thick, with its lowest 50% of atoms held and Hf and N outermost. In rev-vdW-DF2 it had the lowest surface energy of 6 endings with the film's own formula, of 6 low-index faces that aren't polar, each in its smallest cell. In rev-vdW-DF2's tests of this slab with Cl, CO and an adatom, a finer k-mesh than the energies' moved an energy of adsorption by up to 0.02 eV (1.1%), a wider cell (where the site was the same) by 0.01 eV (0.6%), and more held layers by 0.07 eV (3.0%), where the percentages are of those energies' mean size. Its low work function can bring the program's warning of density in the vacuum, but 7.5 Å more vacuum moved the energies of NH₃, NH₂ and Br by at most 0.001 eV (0.1% of their binding). Vibrations are taken on a rigid slab, so by the reduced mass the stretch of a bond to one of its N, other than H's, can be a quarter or more too low.", "method": "Plane-wave PAW DFT in our DFT code. rev-vdW-DF2 made the structures and vibrations, from starts that learned potentials proposed, and r²SCAN+rVV10, optB88-vdW and RPBE are single points on those structures. optB88-vdW is close kin to rev-vdW-DF2, so their agreement shows little, and RPBE has no dispersion, so it binds large fragments too weakly. A star marks what is adsorbed. Each fragment is alone in its cell on a clean face, where a film that grows is crowded and rough. Energies are electronic, with no zero-point energy unless they say so. The slab is Hf40N40, with its lowest 40 atoms held, in a cell of 1.03 nm² by 25 Å, with a dipole correction. Its k-mesh is 2×2 shifted for structures and 3×3 for energies, which are extrapolated from a Gaussian smearing of 0.2 eV. Each energy had a search for lower electronic states. rev-vdW-DF2's also tested for a magnet, and the other methods have spin only where it found one. Wavenumbers are with the slab held still, so by the reduced mass the stretch of a bond to one of its atoms is too low, by up to about half where that atom is much the lighter. Reactants and products are each at their lowest found, and apart, from runs that aren't among those timed here. Atoms count as bonded within 1.22 times the sum of their covalent radii plus 0.1 Å, and hollows of different stacking aren't told apart.", "search": "The learned potential PET-MAD began 18 scans and 40 guesses with the bonds half made, and refined the lowest, which it also tried at 24 other places. Another learned potential climbed from 32 copies of the lowest tops. DFT tried 2 of the lowest paths, and a lower one may exist. Moves between sites and conformers are taken to be faster than the step. One calculator jumped between all these structures, which is the likely cause of any warning on its trajectory's energy.", "known_errors": ["Against 15 barriers of small molecules on Ru, Rh, Ir and NiAl, derived from measurements (three are those of functionals that match molecular beams, one of them RPBE), the mean absolute error was 0.41 eV (46% of the mean size) in rev-vdW-DF2, 0.50 (55%) in r²SCAN+rVV10, 0.35 (39%) in optB88-vdW and 0.16 (18%) in RPBE. On average rev-vdW-DF2 put the 7 from the gas 0.56 eV (77%) too low, the 5 splittings on the surface 0.29 eV (31%) too low and the 3 recombinations 0.28 eV (22%) too high. In rev-vdW-DF2, 29 differences between them of over 0.2 eV (0.87 on average) were 58% off, and 86% had the right sign. So rev-vdW-DF2 missed our pass mark (0.2 eV and 25%, with differences under 50% off and 85% right in sign). RPBE met it. Trends between faces are barely tested. No measured case had a halogen, a precursor or a large ligand, or was on Mo or a silicide.", "In all 26 whole reactions that were checked against tabulated enthalpies (of metal halides, carbonyls and RuO₄), all four methods put the way from the gaseous precursor to the film too far uphill, by a mean 1.6 to 1.9 eV a molecule (47% to 57% of the mean size). Their spread doesn't show this error, and how it's shared among the steps is unknown.", "A random 162 steps were searched again on PET-MAD alone, about three times as hard and from another seed. In rev-vdW-DF2 its top was over 0.1 eV lower (about 14% of a typical barrier) in 24, and that much higher in 11. Only 10 of the lower ones were converged saddles that lead to the products, and those were at most 0.5 eV lower.", "As a test of the program alone, VASP made r²SCAN+rVV10 single points on the same structures for 1099 steps of smaller fragments without spin. Its barriers differed from our DFT code's by a mean 0.004 eV (0.6% of their mean size), and by at most 0.03."], "outcome": "On the lowest proposed path DFT couldn't converge this step's saddle, so the barrier is only an estimate, which may be too high or too low. The top is no stationary point: DFT relaxed it with its reacting coordinates held where PET-MAD's path was highest, and with springs on any other bond within the adsorbate that was about to part. Its distances from the slab were held too, as a first relaxation slid away from that point or was otherwise unsound. ", "reaction_energy_eV": {"rev-vdW-DF2": 2.29, "r²SCAN+rVV10": 2.44, "optB88-vdW": 2.33, "RPBE": 2.3, "range": "0.15 eV, 6% of their mean size (0.15 eV without RPBE)", "signs": "agree"}, "in_rev-vdW-DF2": {"apart": {"Hf(NH)Cl4*": "Hf to 4 Hf and 1 N; Cl to 1 Hf (×3); N to 1 Hf", "Hf(HCl)NCl3*": "Hf to 4 Hf and 1 N; Cl to 1 Hf (×3); N to 1 Hf"}, "at_the_top": {"bonds_to_the_slab_Å": {"Hf1–Hf(s)": [3.53], "Cl4–Hf(s)": [2.66], "Cl5–Hf(s)": [2.74], "N6–Hf(s)": [1.99]}, "own_bonds_Å": {"Hf1–Cl2": 2.38, "Hf1–Cl3": 2.83, "Hf1–Cl4": 2.47, "Hf1–Cl5": 2.56, "Hf1–N6": 1.87, "Cl3–H7": 1.29}, "bader_charge_e": -1.33, "bader_charges_e": {"Hf1": 2.2, "Cl2": -0.64, "Cl3": -0.27, "Cl4": -0.69, "Cl5": -0.73, "N6": -1.47, "H7": 0.28}, "work_function_eV": {"clean": 2.87, "with_it": 3.89}, "d_band_centre_of_the_bonded_atoms_when_clean_eV": 1.44, "largest_move_of_a_slab_atom_Å": 0.45, "wavenumbers_cm-1": "280i 19 33 42 45 70 74 81 98 113 133 169 196 203 235 280 301 340 470 887 2734"}}, "run_times": ["a search for a fragment's poses with the learned potential PET-MAD (87 atoms): 410 s on 16 vCPUs (AMD EPYC).", "a search for a step's saddles with the learned potential PET-MAD (87 atoms): 1,536 s on 16 vCPUs (AMD EPYC).", "rev-vdW-DF2 search for a saddle and its ends in our DFT code, with the learned potential PET-MAD choosing the steps, 2 runs (87 atoms): 446 to 13,155 s each on 16 vCPUs (AMD EPYC, Intel Xeon).", "rev-vdW-DF2 relaxation of a slab in our DFT code (80 atoms): 41 s on 16 vCPUs (AMD EPYC).", "rev-vdW-DF2 single point on a slab in our DFT code, with a search for lower electronic states, 3 runs (80 to 87 atoms): 50 to 1,524 s each on 16 vCPUs (AMD EPYC, Intel Xeon).", "r²SCAN+rVV10 single point on a slab in our DFT code, with a search for lower electronic states, 2 runs (80 to 87 atoms): 185 to 484 s each on 16 vCPUs (AMD EPYC, Intel Xeon).", "optB88-vdW single point on a slab in our DFT code, with a search for lower electronic states, 2 runs (80 to 87 atoms): 68 to 103 s each on 16 vCPUs (AMD EPYC).", "RPBE single point on a slab in our DFT code, with a search for lower electronic states, 2 runs (80 to 87 atoms): 60 to 111 s each on 16 vCPUs (AMD EPYC, Intel Xeon).", "searches for saddles and their ends with a learned potential, and not DFT (87 atoms): 30 s on one shared H100.", "rev-vdW-DF2 relaxation of a held top in our DFT code, with the learned potential PET-MAD choosing the steps (87 atoms): 138 s on 16 vCPUs (Intel Xeon).", "rev-vdW-DF2 force constants of an adsorbate by finite differences in our DFT code, 2 runs (87 atoms): 819 to 919 s each on 16 vCPUs (Intel Xeon)."]}